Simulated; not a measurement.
{"formula": "AgInS2", "space_group": "I-42d", "property": "relaxed structure and ground state", "method": {"name": "PBE+D3", "program": "dft", "in_general": "The crystal is relaxed with density functional theory in a plane-wave PAW code, using PBE+D3, with spin. That is PBE, a GGA functional, with the D3(BJ) correction for dispersion forces. DFT starts from a learned potential's guess (PET-MAD or PET-OMat) where that lies near the starting structure, and from the starting structure too where the guess goes far. A few collinear magnetic orders are tried wherever a moment survives, and the relaxation keeps the starting symmetry unless such an order lowers it. All this is at 0 K, for perfectly ordered crystals, without zero-point energy, spin–orbit coupling or a Hubbard U."}, "structure": {"cell": {"a": 5.853, "c": 11.336}, "sites": [["Ag", "4a", 0, 0, 0], ["In", "4b", 0, 0, 0.5], ["S", "8d", 0.257, 0.25, 0.125]], "relaxed_in": "PBE+D3", "starting_structure": "a measured one from the Crystallography Open Database", "before_relaxation": {"space_group": "I-42d", "cell": {"a": 5.876, "c": 11.198}, "sites": [["Ag", "4a", 0, 0, 0], ["In", "4b", 0, 0, 0.5], ["S", "8d", 0.2639, 0.25, 0.125]]}}, "values": {"volume_Å3_per_atom": 24.27, "density_g_per_cm3": 4.91, "formation_energy_eV_per_atom": -0.424, "band_gap_eV": 0.37, "least_direct_gap_eV": 0.37, "magnetic_order": "none"}, "measured": ["Measured at an unlisted temperature: a = 5.876 Å and c = 11.198 Å (Vaipolin et al., Crystal Research and Technology, 1988; COD 1509402). The relaxed volume is 0.4% larger. In the measured cell, the relaxed fractional coordinates put every atom within 0.05 Å of its measured place."], "notes_on_the_results": {"notes": ["Relaxed AgInS₂: space group I-42d, 8 atoms in the primitive cell, 24.27 Å³ per atom, 4.91 g/cm³", "Neighbours: Ag has 4 S at 2.53 Å [AgS₄ tetrahedron]. In has 4 S at 2.48 Å [InS₄ tetrahedron]. S has 2 In at 2.48 Å and 2 Ag at 2.53 Å.", "Formation energy: −0.424 eV per atom, from fcc Ag (space group Fm-3m), fcc In (space group Fm-3m, not its usual form) and orthorhombic S₈ (space group Fddd).", "Magnetism: no moments survive from a start with parallel spins.", "Band gap (PBE+D3): 0.37 eV, direct, at Γ."]}, "run_times": {"this_calculation": ["PBE+D3 single point, 5 runs (8 atoms): from 3 s (75 k-points, light settings) to 16 s (75 k-points, spin-polarised) on 4 vCPUs, summing to 47 s.", "PBE+D3 relaxation (8 atoms, 5×5×5 k-mesh, 5 steps): 25 s on 4 vCPUs (Intel Xeon).", "PBE+D3 single point with band energies, 3 runs (8 atoms, 147 k-points): from 4 s (bands at 3 k-points) to 19 s (bands at 70 k-points) on 4 vCPUs, summing to 32 s.", "s-dftd3, D3 dispersion energies at several volumes (8 atoms): 1 s on 4 vCPUs (AMD EPYC).", "Together these used 7.0 vCPU-minutes."]}}